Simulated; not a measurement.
{"formula": "HfGeS", "space_group": "P4/nmm", "property": "phonon-limited electrical resistivity", "method": {"name": "Harmonic phonons and their coupling to the electrons by linear response in PBEsol, with spin–orbit coupling, and then the Boltzmann equation, whose result our own script scales to the converged plasma energy", "program": "dft", "known_error": "In our tests on 16 heavy metals it gave 0.6 to 1.3 times the measured resistivities, and typically 0.85 times."}, "notes": ["The mesh of phonons stands for a supercell 13 Å wide. The electrons' smearing of 0.4 eV, with which the phonons were calculated, can hide a weak charge-density wave. For the sums over the Fermi surface, the phonons and their coupling were interpolated onto a much denser mesh.", "The resistivity that is given without an axis is the inverse of the conductivity's mean over directions, the mean free path is a mean too, and the plasma energy a root mean square.", "In our tests on 19 superconductors, which were without spin–orbit coupling, λ in PBEsol missed the value inferred from experiment by a factor of 1.4 on average.", "It's in PBEsol since the DFT code's linear response in r²SCAN doesn't take spin–orbit coupling."], "caution": "Some of these results are doubtful; see the notes after them.", "values": {"resistivity_300K_microohm_cm": 22, "resistivity_by_axis_300K_microohm_cm": {"a": 16, "c": 120}, "resistivity_rise_300K_percent_per_K": 0.37, "resistivity_77K_microohm_cm": 2.9, "resistivity_of_8nm_wire_along_best_of_three_axes_300K_microohm_cm": 51, "current_weighted_mean_free_path_300K_nm": 16, "drude_lifetime_300K_fs": 24, "electronic_thermal_conductivity_by_wiedemann_franz_300K_W_per_m_K": 33, "plasma_energy_eV": 3.0, "plasma_energy_by_axis_eV": {"a": 3.6, "c": 1.3}, "root_mean_square_fermi_speed_1e6_m_per_s": 0.59, "states_of_both_spins_at_fermi_level_per_eV_per_atom": 0.17, "electron_phonon_coupling_lambda": 0.17, "transport_electron_phonon_coupling": 0.19, "phonon_energy_below_which_half_of_the_transport_coupling_lies_meV": 18, "phonon_energy_below_which_half_of_the_resistivity_at_77K_lies_meV": 14}, "structure": {"origin_choice": 2, "cell": {"a": 3.617, "c": 7.965}, "sites": [["Hf", "2c", 0.25, 0.25, 0.2731], ["Ge", "2a", 0.75, 0.25, 0], ["S", "2c", 0.25, 0.25, 0.6201]], "relaxed_in": "r²SCAN", "starting_structure": "a measured one from the Crystallography Open Database"}, "ground_state": {"method": "r²SCAN", "program": "dft", "energy_above_hull_meV_per_atom": 0, "magnetic_order": "none"}, "notes_on_the_results": {"notes": ["The ground state is a semimetal, whose bands overlap by under 0.5 eV, so the values depend strongly on where the functional puts the bands' edges. Two such crystals that we compared with measurements got only about a third of their measured resistivities.", "The values aren't for the structure given, but for the one to which it relaxes again in PBEsol without spin–orbit coupling, where its volume is 2.6% smaller.", "In μΩ cm, the resistivity is 1207 times the transport coupling, λ_tr, over the square of the plasma energy in eV, times 0.94 for how fully 300 K excites the phonons, and times 0.95 for the rest: the current favours the states that scatter least, and the bands change within kT of the Fermi level. The rise with temperature and the value at 77 K are by Ziman's formula, which at 77 K lay 10 to 80% above the full Boltzmann equation in our tests.", "The wire is a square one along a, the best of three directions at right angles, whose walls scatter every electron diffusely. Wires in other directions may differ: in our two tests on cubic metals, they gave up to 7% more in NiAl, and about twice as much in ReO₃.", "The mean free path isn't scaled to the converged plasma energy, and its convergence with the mesh for the Fermi surface wasn't checked. With an eighth of the points on the mesh for the Fermi surface, the resistivity comes out 8% higher, and changes by up to 12% along single directions, and the wire's differs by 1%. The density of states on the mesh for the Fermi surface is 6% below the converged one, so λ is probably about as much too low. The figure that is given for the states at the Fermi level is the converged one, and not the mesh's. There were 2 runs, in which the phonons' mesh, the k-points and the Fermi surface's mesh stood for supercells of the following widths. At 13, 39 and 103 Å, the Fermi surface wasn't well resolved, and λ was 0.17. The run at 13, 39 and 154 Å gave this result. The phonons' own mesh wasn't refined. At q = (0, 0, 0.5), q = (0.5, 0, 0.5) and q = (0.5, 0.5, 0.5) in the reciprocal axes of the cell that is given, where a distortion would double the primitive cell, the phonons are merely interpolated, so an instability there could be missed."]}, "run_times": {"this_property": ["PBEsol single point, 2 runs (6 atoms): 6 s (100 k-points) and 7 s (968 k-points) on 4 vCPUs (AMD EPYC).", "PBEsol relaxation (6 atoms, 384 k-points, 6 steps): 9 s on 4 vCPUs (AMD EPYC).", "PBEsol+SOC DFPT electron–phonon coupling with its ground state, Boltzmann resistivity and Eliashberg equations, 2 runs (6 atoms, 432 k-points, 16-point q-mesh): 58 min (8,192-point fine k- and q-mesh) and 75 min (27,648-point fine k- and q-mesh) on 60 vCPUs (Intel Xeon).", "Together these used 132 vCPU-hours."]}}